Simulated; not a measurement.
{"formula": "Cu2ZnSnSe4", "space_group": "I-42m", "property": "the band gap as a Kohn–Sham gap plus an explicit derivative discontinuity", "method": {"name": "the GLLB-SC potential, starting from the crystal as relaxed in r²SCAN", "program": "GPAW 26.7.0", "run_in": "GLLB-SC", "in_general": "Kuisma and colleagues' potential (2010) models exact exchange, and jumps when an electron is added. It runs self-consistently on the ground state's structure, in any antiferromagnetic order, without spin–orbit coupling. Against measured gaps (Tran and Blaha's list, 2017), at measured cells, ours err by 0.35 eV without bias for 29 common s–p semiconductors. They average 0.8 eV too high for 19 wide-gap insulators, and 0.9 too low for four copper(I) compounds. GPAW gives the levels and the discontinuity, and our own scripts find the band edges. Any check in JDFTx uses pseudopotentials from an atomic solver of our own, since it can't read GPAW's files."}, "values": {"band_gap_in_GLLB-SC_in_eV": 0.24, "excess_of_the_least_direct_gap_over_the_band_gap_in_GLLB-SC_in_eV": 0}, "structure": {"cell": {"a": 5.689, "c": 11.422}, "sites": [["Cu", "4d", 0, 0.5, 0.25], ["Zn", "2a", 0, 0, 0], ["Sn", "2b", 0, 0, 0.5], ["Se", "8i", 0.2411, 0.2411, 0.1342]], "relaxed_in": "r²SCAN", "starting_structure": "a calculated one from the Materials Project"}, "notes_on_the_results": {"notes": ["Band gap in GLLB-SC, by GPAW, on the structure that r²SCAN gave: 0.24 eV, direct, at Γ.", "The Kohn–Sham levels lie 0.17 eV apart, and the derivative discontinuity raises the empty ones by 0.07 eV.", "Band gap in r²SCAN itself, by our DFT code in the ground state: none, or under 0.05 eV, as the valence and conduction bands touch or nearly do. Both edges are at Γ. The bands cross or nearly do, for instance at Γ."], "on_the_method": {"caveats": ["This is the stannite ordering. Neutron studies find the kesterite ordering, with Cu and Zn partly mixed."]}}, "run_times": {"this_calculation": ["GPAW, GLLB-SC ground state and band-edge search (8 atoms, 147 k-points): 94 s on 16 vCPUs (AMD EPYC)."]}}